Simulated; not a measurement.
{"formula": "Ca3AsCl3", "space_group": "Pm-3m", "property": "effective masses", "method": {"name": "r²SCAN+rVV10 without spin–orbit coupling or phonons, as the bare bands' conductivity masses, averaged over each edge's carriers at 300 K", "program": "The DFT code and BoltzTraP2 26.3.1", "known_error": "In our tests against HSE06 with spin–orbit coupling, r²SCAN's mean masses were 8% off for the electrons of 12 semiconductors and 13% off for the holes of nine, which were mostly too light."}, "notes": ["The distance to the next band is the least at one k-point, among the states within 0.1 eV of the edge.", "Spin–orbit coupling splits a degenerate valence top, and in our tests on nine cubic crystals made the holes' density-of-states mass 1.8 times lighter.", "The remaining notes are on the crystal's structure and ground state.", "The gap in r²SCAN+rVV10 is typically 20 to 30% too narrow, by our tests."], "values": {"electron_mass_mₑ": 0.55, "electron_density_of_states_mass_mₑ": 1.3, "effective_density_of_conduction_states_at_300_K_per_cm3": 3.8e+19, "conduction_bottom_at": "Γ", "distance_to_the_next_conduction_band_eV": 0.0, "hole_mass_mₑ": 0.57, "hole_density_of_states_mass_mₑ": 1.1, "effective_density_of_valence_states_at_300_K_per_cm3": 3.1e+19, "valence_top_at": "Γ", "distance_to_the_next_valence_band_eV": 0.0}, "structure": {"cell": {"a": 5.716}, "sites": [["Ca", "3c", 0, 0.5, 0.5], ["As", "1b", 0.5, 0.5, 0.5], ["Cl", "3d", 0.5, 0, 0]], "relaxed_in": "r²SCAN+rVV10", "starting_structure": "a calculated one from the Materials Project"}, "ground_state": {"method": "r²SCAN+rVV10", "program": "dft", "energy_above_hull_meV_per_atom": 0, "magnetic_order": "none"}, "notes_on_the_results": {"notes": ["Three bands meet at the conduction bottom.", "Three bands meet at the valence top."]}, "run_times": {"this_property": ["r²SCAN+rVV10 single point with band energies, 4 runs (7 atoms, 54 k-points): from 8 s (bands at 37 k-points) to 12 s (bands at 84 k-points) on 4 vCPUs, summing to 41 s.", "r²SCAN+rVV10 single point with band energies, 2 runs (7 atoms, 54 k-points, bands at 320 k-points): 7 to 11 s each on 16 vCPUs.", "BoltzTraP2, band interpolation and Boltzmann transport (7 atoms, 6 bands, 181 irreducible k-points): 11 s on 4 vCPUs (AMD EPYC).", "Together these used 8.3 vCPU-minutes."]}}